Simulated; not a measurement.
{"step": "Al(CH3)Cl2* → Al(CH3)Cl* + Cl*", "face": "Al₃Sc(111)", "about": "Part of a network of reactions for the thermal atomic layer deposition of Al3Sc on itself. The slab was cut from the crystal at rev-vdW-DF2's lattice (a = 4.094 Å), and is 7.3 Å thick, with its lowest 50% of atoms held and Al and Sc outermost. In rev-vdW-DF2 it had the lowest surface energy of 9 endings of 5 low-index faces that aren't polar, each in its smallest cell, at chemical potentials midway between those of the film's equilibria with its two neighbouring solids. In rev-vdW-DF2's tests of this slab with Cl, CO and an adatom, a finer k-mesh than the energies' moved an energy of adsorption by up to 0.03 eV (2.3%), a wider cell (where the site was the same) by 0.04 eV (2.8%), and more held layers by 0.11 eV (7.6%), where the percentages are of those energies' mean size.", "method": "Plane-wave PAW DFT in our DFT code. rev-vdW-DF2 made the structures and vibrations, from starts that learned potentials proposed, and r²SCAN+rVV10, optB88-vdW and RPBE are single points on those structures. optB88-vdW is close kin to rev-vdW-DF2, so their agreement shows little, and RPBE has no dispersion, so it binds large fragments too weakly. A star marks what is adsorbed. Each fragment is alone in its cell on a clean face, where a film that grows is crowded and rough. Energies are electronic, with no zero-point energy unless they say so. The slab is Al48Sc16, with its lowest 32 atoms held, in a cell of 1.16 nm² by 25 Å, with a dipole correction. Its k-mesh is 2×2 shifted for structures and 3×3 shifted for energies, which are extrapolated from a Gaussian smearing of 0.2 eV. Each energy had a search for lower electronic states. rev-vdW-DF2's also tested for a magnet, and the other methods have spin only where it found one. Wavenumbers are with the slab held still, so by the reduced mass the stretch of a bond to one of its atoms is too low, by up to about half where that atom is much the lighter. Reactants and products are each at their lowest found, and apart, from runs that aren't among those timed here. Free molecules and solids were relaxed in rev-vdW-DF2 too, in cells and meshes of their own, and each method has one cutoff for them and the slab. Atoms count as bonded within 1.22 times the sum of their covalent radii plus 0.1 Å, and hollows of different stacking aren't told apart.", "search": "The learned potential PET-MAD began 18 scans and 40 guesses with the bonds half made, and refined the lowest, which it also tried at 24 other places. Another learned potential climbed from 32 copies of the lowest tops. DFT tried 4 of the lowest paths, and a lower one may exist. Moves between sites and conformers are taken to be faster than the step. One calculator jumped between all these structures, which is the likely cause of any warning on its trajectory's energy.", "known_errors": ["Against 15 barriers of small molecules on Ru, Rh, Ir and NiAl, derived from measurements (three are those of functionals that match molecular beams, one of them RPBE), the mean absolute error was 0.41 eV (46% of the mean size) in rev-vdW-DF2, 0.50 (55%) in r²SCAN+rVV10, 0.35 (39%) in optB88-vdW and 0.16 (18%) in RPBE. On average rev-vdW-DF2 put the 7 from the gas 0.56 eV (77%) too low, the 5 splittings on the surface 0.29 eV (31%) too low and the 3 recombinations 0.28 eV (22%) too high. In rev-vdW-DF2, 29 differences between them of over 0.2 eV (0.87 on average) were 58% off, and 86% had the right sign. So rev-vdW-DF2 missed our pass mark (0.2 eV and 25%, with differences under 50% off and 85% right in sign). RPBE met it. Trends between faces are barely tested. No measured case had a halogen, a precursor or a large ligand, or was on Mo or a silicide.", "In all 26 whole reactions that were checked against tabulated enthalpies (of metal halides, carbonyls and RuO₄), all four methods put the way from the gaseous precursor to the film too far uphill, by a mean 1.6 to 1.9 eV a molecule (47% to 57% of the mean size). Their spread doesn't show this error, and how it's shared among the steps is unknown.", "A random 162 steps were searched again on PET-MAD alone, about three times as hard and from another seed. In rev-vdW-DF2 its top was over 0.1 eV lower (about 14% of a typical barrier) in 24, and that much higher in 11. Only 10 of the lower ones were converged saddles that lead to the products, and those were at most 0.5 eV lower.", "As a test of the program alone, VASP made r²SCAN+rVV10 single points on the same structures for 1099 steps of smaller fragments without spin. Its barriers differed from our DFT code's by a mean 0.004 eV (0.6% of their mean size), and by at most 0.03."], "outcome": "The top is a saddle that was converged on DFT's forces, with a negative curvature along its mode. DFT relaxations from its two sides gave the structures before and after it. Those could stop at 0.05 eV/Å, so either may be a shelf and no true minimum.", "top_above_the_reactants_eV": {"rev-vdW-DF2": 0.04, "r²SCAN+rVV10": 0.09, "optB88-vdW": 0.06, "RPBE": 0.09, "range": "0.05 eV, of values near zero (0.05 eV without RPBE)"}, "top_above_the_free_molecule_eV": {"rev-vdW-DF2": -1.65, "r²SCAN+rVV10": -1.67, "optB88-vdW": -1.67, "RPBE": -0.69, "range": "0.98 eV, 69% of their mean size (0.02 eV without RPBE)", "signs": "agree"}, "reaction_energy_eV": {"rev-vdW-DF2": -0.22, "r²SCAN+rVV10": -0.25, "optB88-vdW": -0.2, "RPBE": -0.23, "range": "0.05 eV, 22% of their mean size (0.05 eV without RPBE)", "signs": "agree"}, "rates": {"about": "By transition-state theory, at kT/h over the highest in free energy of the top and the two sides, with no tunnelling, diffusion or count of equivalent paths. Where two fragments meet, a constant is per site, and is to be multiplied by both coverages. The adsorbate's atoms vibrate harmonically on a rigid slab, with imaginary modes and those under 50 cm⁻¹ raised to that, which understates the entropy of what is loosely bound.", "°C": [200, 300, 400], "forward": {"rev-vdW-DF2_zero_point_change_to_the_top_eV": -0.01, "rev-vdW-DF2_prefactor_over_the_top_at_300_°C_per_s": "2.2e+12", "log10_rate_constant_per_s": {"rev-vdW-DF2": [11.9, 12.0, 12.1], "r²SCAN+rVV10": [11.5, 11.6, 11.7], "optB88-vdW": [11.8, 11.9, 11.9], "RPBE": [11.4, 11.6, 11.7], "range": [0.5, 0.4, 0.4], "range_without_RPBE": [0.4, 0.4, 0.4]}}, "backward": {"rev-vdW-DF2_zero_point_change_to_the_top_eV": 0.0, "rev-vdW-DF2_prefactor_over_the_top_at_300_°C_per_s": "2.0e+12", "log10_rate_constant_per_s": {"rev-vdW-DF2": [9.5, 10.0, 10.3], "r²SCAN+rVV10": [8.7, 9.4, 9.8], "optB88-vdW": [9.5, 10.0, 10.4], "RPBE": [8.9, 9.5, 9.9], "range": [0.8, 0.6, 0.6], "range_without_RPBE": [0.8, 0.6, 0.6]}}, "from_the_gas": {"about": "Of an ideal gas that is trapped at every collision, and then either leaves or takes this step, on 15 sites a nm².", "collisions_per_site_and_s_at_10_Pa": [7600.0, 6900.0, 6400.0], "log10_chance_per_collision": {"rev-vdW-DF2": [0.0, 0.0, 0.0], "r²SCAN+rVV10": [0.0, 0.0, 0.0], "optB88-vdW": [0.0, 0.0, 0.0], "RPBE": [0.0, 0.0, -0.1], "range": [0.0, 0.0, 0.1], "range_without_RPBE": [0.0, 0.0, 0.0]}}}, "in_rev-vdW-DF2": {"apart": {"Al(CH3)Cl2*": "Al to 2 Al and 1 Sc; Cl to 1 Sc; Cl to 1 Al and 1 Sc", "Al(CH3)Cl*": "Al to 2 Al and 1 Sc; Cl to 1 Sc", "Cl*": "Cl to 1 Al and 1 Sc"}, "along_the_path": {"before": {"eV_against_the_top_on_the_structures_mesh": -0.03, "parting_Al1–Cl7_Å": 2.46, "bonded": "Al to 2 Al and 1 Sc; Cl to 1 Sc; Cl to 1 Al and 1 Sc"}, "top": {"eV_against_the_top_on_the_structures_mesh": 0.0, "parting_Al1–Cl7_Å": 2.98, "bonded": "Al to 2 Al and 1 Sc; Cl to 1 Sc; Cl to 1 Al and 1 Sc"}, "after": {"eV_against_the_top_on_the_structures_mesh": -0.04, "parting_Al1–Cl7_Å": 3.34, "bonded": "Al to 2 Al and 1 Sc; Cl to 1 Sc; Cl to 1 Al and 1 Sc"}}, "at_the_top": {"bonds_to_the_slab_Å": {"Al1–Al(s)": [2.64, 2.96], "Al1–Sc(s)": [2.96], "Cl6–Sc(s)": [2.64], "Cl7–Sc(s)": [2.51], "Cl7–Al(s)": [2.8]}, "own_bonds_Å": {"Al1–C2": 1.96, "C2–H3": 1.1, "C2–H4": 1.1, "C2–H5": 1.1, "Al1–Cl6": 2.26}, "bader_charge_e": -1.1, "bader_charges_e": {"Al1": 1.18, "C2": -0.71, "H3": 0.01, "H4": 0.01, "H5": 0.01, "Cl6": -0.83, "Cl7": -0.77}, "work_function_eV": {"clean": 4.43, "with_it": 4.53}, "d_band_centre_of_the_bonded_atoms_when_clean_eV": 1.95, "largest_move_of_a_slab_atom_Å": 0.18, "wavenumbers_cm-1": "11i 50 61 67 92 106 116 139 158 202 227 348 625 644 679 1167 1393 1397 2934 3013 3029", "structure_Å": "Al1 0.00 0.00 2.18; C2 -0.49 0.85 3.87; H3 -0.80 0.10 4.61; H4 -1.30 1.58 3.74; H5 0.39 1.37 4.28; Cl6 1.67 -1.45 2.61; Cl7 -2.92 -0.57 2.00; Sc(s) 1.55 -1.23 -0.02; Al(s) -1.28 -1.33 -0.14; Al(s) 0.12 1.35 -0.09; Sc(s) -4.20 -1.21 -0.06"}}, "notes": ["No barrier was sought between the gas and its adsorbed state."], "run_times": ["a search for a fragment's poses with the learned potential PET-MAD (71 atoms): 343 s on 16 vCPUs (AMD EPYC).", "a search for a step's saddles with the learned potential PET-MAD (71 atoms): 713 s on 16 vCPUs (AMD EPYC).", "rev-vdW-DF2 search for a saddle and its ends in our DFT code, with the learned potential PET-MAD choosing the steps, 2 runs (71 atoms): 300 to 716 s each on 16 vCPUs (AMD EPYC).", "rev-vdW-DF2 relaxation of a slab in our DFT code (64 atoms): 17 s on 16 vCPUs (AMD EPYC).", "rev-vdW-DF2 single point on a slab in our DFT code, with a search for lower electronic states, 3 runs (64 to 71 atoms): 14 to 204 s each on 16 vCPUs (AMD EPYC).", "r²SCAN+rVV10 single point on a slab in our DFT code, with a search for lower electronic states, 2 runs (64 to 71 atoms): 59 to 103 s each on 16 vCPUs (AMD EPYC).", "optB88-vdW single point on a slab in our DFT code, with a search for lower electronic states, 2 runs (64 to 71 atoms): 23 to 35 s each on 16 vCPUs (AMD EPYC).", "RPBE single point on a slab in our DFT code, with a search for lower electronic states, 2 runs (64 to 71 atoms): 12 to 26 s each on 16 vCPUs (AMD EPYC).", "searches for saddles and their ends with a learned potential, and not DFT (71 atoms): 21 s on one shared H100.", "rev-vdW-DF2 force constants of an adsorbate by finite differences in our DFT code, 2 runs (71 atoms): 235 to 275 s each on 16 vCPUs (AMD EPYC)."]}